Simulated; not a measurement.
{"formula": "Ba2Zn5Ga3", "space_group": "P-4m2", "property": "electric field gradients and quadrupole couplings", "method": {"name": "r²SCAN", "program": "dft", "known_error": "In our tests on 74 crystals, 83 quadrupole couplings of various elements lay typically 10% from the measured ones, and within 25% four times in five, though small ones can be far off."}, "notes": ["The gradients are for atoms at rest. Vzz is the tensor's principal value of largest size. A coupling is the size of eQVzz/h, for the isotope's tabulated quadrupole moment Q (Stone, IAEA, INDC(NDS)-0833, 2021). A site's number counts its element's sites in the structure's order.", "At Ba, Zn1, Zn2, Zn3 and Zn4, a coarser mesh of k-points may change the gradient by up to a quarter, or by 0.04 × 10²¹ V/m² where it is small."], "values": {"sites": {"Ba": {"Vzz_1e21_V_per_m2": 2.86, "asymmetry": 0.65, "isotope": "137Ba", "quadrupole_coupling_size_MHz": 16.3, "highest_NQR_line_MHz": 8.7}, "Zn1": {"Vzz_1e21_V_per_m2": 0.62, "asymmetry": 0.0, "isotope": "67Zn", "quadrupole_coupling_size_MHz": 1.84, "highest_NQR_line_MHz": 0.551}, "Zn2": {"Vzz_1e21_V_per_m2": 1.36, "asymmetry": 0.0, "isotope": "67Zn", "quadrupole_coupling_size_MHz": 4.0, "highest_NQR_line_MHz": 1.2}, "Zn3": {"Vzz_1e21_V_per_m2": -2.78, "asymmetry": 0.0, "isotope": "67Zn", "quadrupole_coupling_size_MHz": 8.2, "highest_NQR_line_MHz": 2.46}, "Zn4": {"Vzz_1e21_V_per_m2": -0.36, "asymmetry": 0.02, "isotope": "67Zn", "quadrupole_coupling_size_MHz": 1.05, "highest_NQR_line_MHz": 0.316}, "Ga1": {"Vzz_1e21_V_per_m2": -4.19, "asymmetry": 0.0, "Vzz_axis": "along c", "isotope": "69Ga", "quadrupole_coupling_size_MHz": 17.3, "highest_NQR_line_MHz": 8.67}, "Ga2": {"Vzz_1e21_V_per_m2": -1.39, "asymmetry": 0.8, "Vzz_axis": "at right angles to c", "isotope": "69Ga", "quadrupole_coupling_size_MHz": 5.74, "highest_NQR_line_MHz": 3.16}}}, "structure": {"cell": {"a": 4.501, "c": 10.814}, "sites": [["Ba", "2g", 0, 0.5, 0.2484], ["Zn", "1a", 0, 0, 0], ["Zn", "1b", 0.5, 0.5, 0], ["Zn", "1c", 0.5, 0.5, 0.5], ["Zn", "2g", 0, 0.5, 0.8806], ["Ga", "1d", 0, 0, 0.5], ["Ga", "2g", 0, 0.5, 0.6324]], "relaxed_in": "r²SCAN", "starting_structure": "a calculated one from the Alexandria database"}, "ground_state": {"method": "r²SCAN", "program": "dft", "energy_above_hull_meV_per_atom": 59, "magnetic_order": "none"}, "notes_on_the_results": {"notes": ["By Löwdin's projections, Ga1's p orbital along the axis of Vzz holds 0.75 electrons, and the two across it 0.72 each on average; Ga2's p orbital along the axis of Vzz holds 0.94 electrons, and the two across it 0.81 each on average. These counts move charge from anions to cations, so they compare only between sites with like neighbours, and to about 0.03 electron. In our tests an imbalance of under 0.2 electron followed the gradient poorly."]}, "run_times": {"this_property": ["r²SCAN single point with electric field gradients (10 atoms, 1,800 k-points): 28 s on 16 vCPUs (AMD EPYC).", "r²SCAN single point with electric field gradients (10 atoms, 784 k-points): 52 s on 4 vCPUs (AMD EPYC).", "r²SCAN single point (10 atoms, 384 k-points): 42 s on 4 vCPUs (AMD EPYC).", "Together these used 14 vCPU-minutes."]}}